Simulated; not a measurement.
{"formula": "Hg2NiPoO6", "space_group": "R-3", "property": "altermagnetism and spin splitting", "method": {"name": "r²SCAN+U (U = 2.4 eV on Ni)", "program": "dft", "known_error": "Its classing of a given order agreed with a second analysis for all 137 antiferromagnets in our tests, so it is as sure as the calculated order and structure."}, "notes": ["The values leave out spin–orbit coupling.", "The remaining notes are on the crystal's structure and ground state.", "Nearly all the compounds of Po from which the hull is built are copies of like elements' compounds, so a missing competing phase is likelier than usual.", "r²SCAN+U can choose the wrong magnetic order, or give one to a crystal that really has none."], "caution": "The crystal's structure or ground state is in some doubt; see the notes after the results.", "values": {"is_altermagnet": false, "largest_spin_moment_within_a_sphere_μB": 1.67}, "structure": {"cell": {"a": 5.591, "c": 13.941}, "sites": [["Hg", "6c", 0, 0, 0.2506], ["Ni", "3a", 0, 0, 0], ["Po", "3b", 0, 0, 0.5], ["O", "18f", 0.0019, 0.3967, 0.2508]], "relaxed_in": "r²SCAN+U (U = 2.4 eV on Ni)", "starting_structure": "a guess, made by putting other elements into another crystal's structure, with its cell estimated from like compounds, by learned potentials and a fit to DFT's volumes"}, "ground_state": {"method": "r²SCAN+U", "program": "dft", "energy_above_hull_meV_per_atom": 75, "magnetic_order": "antiferromagnetic"}, "notes_on_the_results": {"notes": ["In the calculated order, spins are opposed in 2/3 of the Ni–Ni pairs at 5.59 Å and in 2/3 at 5.66 Å. The real crystal's pattern can be another.", "It isn't an altermagnet, since a translation takes one spin's atoms to the other's, which makes the two spins' bands the same at every k-point. None of the orders that were searched is one.", "The remaining notes are on the crystal's structure and ground state.", "In its magnetic order, a distortion shifts atoms by up to 0.01 Å, which is averaged out in the structure that is given.", "The crystal comes out as a metal with its U, which suits insulators: a U favours moments, and an order of charges or orbitals that would open a gap can be missed."]}}